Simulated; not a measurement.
{"formula": "Sr2PtScO6", "space_group": "Fm-3m", "property": "magnetic ordering temperature, exchange couplings and magnons", "method": {"name": "r²SCAN linear response, with a classical Monte Carlo", "program": "The DFT code and UppASD 6.0.2"}, "notes": ["These values belong to the calculated collinear order, which may well not be the real one, and another order would have others.", "The spins are turned slightly, with all the electrons free to relax, and the energy is mapped on E = −Σ J e·e over pairs of unit vectors, so a positive J favours parallel spins.", "The Curie–Weiss temperature is much rougher than an ordering temperature, and can have the wrong sign where couplings compete.", "A coupling's neighbours are the number of such pairs that an atom of its first site has, on average.", "The values leave out spin–orbit coupling.", "The remaining notes are on the crystal's structure and ground state.", "Without a U, r²SCAN can turn an insulating oxide or halide with moments into a metal.", "The magnetic orders were compared without spin–orbit coupling, which is strong on Pt, and can change which is lowest.", "r²SCAN can give a metal moments that are too large, or that the real one lacks, and can choose the wrong order."], "caution": "Some of these results are doubtful; see the notes after them.", "values": {"curie_temperature_K": 32, "mean_field_temperature_K": 78, "curie_weiss_temperature_K": 78, "model_keeps_the_order": true, "magnon_bandwidth_meV": 110, "mean_spins_with_what_they_induce_μB": {"Pt": 0.75}, "chief_couplings": [{"pair": "Pt–Pt", "distance_Å": 5.66, "neighbours": 12, "J_meV": 2.95}, {"pair": "Pt–Pt", "distance_Å": 8.0, "neighbours": 6, "J_meV": -1.38}, {"pair": "Pt–Pt", "distance_Å": 9.8, "neighbours": 24, "J_meV": -0.1}, {"pair": "Pt–Pt", "distance_Å": 11.32, "neighbours": 12, "J_meV": -0.33}, {"pair": "Pt–Pt", "distance_Å": 12.65, "neighbours": 24, "J_meV": -0.15}, {"pair": "Pt–Pt", "distance_Å": 16.0, "neighbours": 6, "J_meV": 0.29}]}, "structure": {"cell": {"a": 8.002}, "sites": [["Sr", "8c", 0.25, 0.25, 0.25], ["Pt", "4a", 0, 0, 0], ["Sc", "4b", 0.5, 0.5, 0.5], ["O", "24e", 0.2445, 0, 0]], "relaxed_in": "r²SCAN", "starting_structure": "a calculated one from the Alexandria database"}, "ground_state": {"method": "r²SCAN", "program": "dft", "energy_above_hull_meV_per_atom": 9, "magnetic_order": "ferromagnetic", "kind_of_order_is_decided_in_this_method": false}, "notes_on_the_results": {"notes": ["An oxide or a halide without a gap is often a false metal, whose couplings can be far from the real crystal's.", "In this calculation it is a metal.", "All of one atom's couplings add up to: Pt +20.2 meV. The model fades them out between 12 and 24 Å, and each sum is of the faded ones, though the chief couplings are given whole.", "In the model this order is stable against every small turn, so no spiral, canting or other order lies lower. But the DFT code, with all the couplings that its k-mesh gives and none faded out, warned that the order is unstable. So it is doubtful that the order holds, though the model keeps it.", "Moments this small change their size as they turn, which the model leaves out, so the temperatures may be wrong by a factor of two or more. Couplings that oppose this order cancel 48% of those that favour it. The Monte Carlo's figure is sensitive to errors in that share.", "The magnons are from linear spin-wave theory without anisotropy, and the stiffness D of ħω = Dq² is 26 meV Å². That is an exchange stiffness A of 0.06 pJ/m. But the long waves depend too much on distant couplings for that to be given as a value. The higher magnons would be broadened by the electrons' spin flips. The model holds these small moments at a fixed size, so its magnons may be far off.", "The response is on a k-mesh of 729 points, with a smearing of 0.1 eV.", "A metal's distant couplings converge slowly. In our test on 142 metals of up to 16 atoms, by the force theorem, a k-mesh 1.5 times as fine, with the couplings faded out by 36 Å, changed the mean-field temperature by a median 1%. It changed those stiffnesses and magnon speeds that we would give as values by a median 3%, and one in ten by over 14%, and it reversed the order's stability against small turns in 9 of the metals.", "The remaining notes are on the crystal's structure and ground state.", "The crystal lies 9 meV per atom above another structure of this formula, one built by analogy with a form of Sr₂ScIrO₆, in space group C2/m.", "The magnetic order is undecided, since the lowest states are too close to rank with confidence.", "Spin–orbit coupling takes the ground state's largest spin moment from 0.33 to 0.06 μB."]}, "run_times": {"this_property": ["r²SCAN single point (10 atoms, 5×5×5 k-mesh, spin-polarised, light settings): 8 s on 4 vCPUs (Intel Xeon).", "r²SCAN single point with exchange couplings (10 atoms, 9×9×9 k-mesh, spin-polarised): 4.9 min on 4 vCPUs (Intel Xeon).", "UppASD, classical Heisenberg Monte Carlo temperature scan with the model's ground state and spin waves (1 spin and 214 couplings per cell, supercells of some thousands of spins): 5.2 min on 2 vCPUs (AMD EPYC).", "Together these used 30 vCPU-minutes."]}}